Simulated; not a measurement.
{"formula": "LiLuPtPb", "space_group": "F-43m", "property": "optical response and colour of a metal", "method": {"name": "r²SCAN", "program": "dft", "known_error": "In our tests on 21 metals, its reflectance near 633 nm missed the measured one by 4 percentage points in the median, but by 19 to 28 in copper, TiN and AuAl₂, and in an earlier test by 38 in VN."}, "notes": ["The spectrum is that of independent particles, without local fields or spin–orbit coupling. The free electrons' damping isn't calculated, but taken as 0.1 eV. The transitions between bands are smeared by 0.1 eV, and their lifetimes, which would smooth peaks and dips, are left out.", "A reflectance is a flat surface's at normal incidence, and the colour is that of its mirror reflection in daylight. They and ε are means over polarisations. The film is free-standing and has that mean ε, and the sunlight is AM1.5G. The sphere is far smaller than the wavelength, and a value for a range is a mean over photon energy."], "caution": "Some of these results are doubtful; see the notes after them.", "values": {"unscreened_plasma_energy_of_free_electrons_eV": null, "lowest_plasmon_eV": null, "interband_onset_eV": null, "reflectance_percent": {"450 nm": 63, "550 nm": 50, "633 nm": 50, "650 nm": 49}, "permittivity_at_633_nm": {"ε1": 20, "ε2": 20}, "interband_ε2": {"0.5 eV": 13, "0.75 eV": 14, "1 eV": 12, "1.25 eV": 11, "1.5 eV": 13, "2 eV": 20, "3 eV": 15, "5 eV": 14}, "colour_CIELAB": {"L*": 76, "a*": 3, "b*": -10, "C*": 10}, "sunlight_absorbed_by_an_opaque_piece_percent": 51, "daylight_through_a_10_nm_film_percent": 18, "absorption_of_a_small_sphere_in_water_um2_per_um3": {"400 to 700 nm": 8.8, "700 to 1350 nm": 2.3}, "mean_interband_ε2_from_800_to_2500_nm": 12}, "structure": {"cell": {"a": 6.712}, "sites": [["Li", "4a", 0, 0, 0], ["Lu", "4c", 0.25, 0.25, 0.25], ["Pt", "4b", 0.5, 0.5, 0.5], ["Pb", "4d", 0.75, 0.75, 0.75]], "relaxed_in": "r²SCAN", "starting_structure": "a calculated one from the Open Quantum Materials Database"}, "ground_state": {"method": "r²SCAN", "program": "dft", "energy_above_hull_meV_per_atom": 52, "magnetic_order": "none"}, "notes_on_the_results": {"notes": ["In this method it is a semimetal, whose few free carriers depend on how the Fermi level is smeared. Their plasma energy comes out about 0.3 eV, which is too rough to count as a value, and the plasmon gets none either.", "Up to 8 eV, the mean ε₂ of the transitions between bands has local peaks of 14 at 0.7 eV, 38 at 2.6 eV, 15 at 3.8 eV and 14 at 5.0 eV. It is already over 1 at 0.3 eV, the lowest energy that is looked at, so no onset is given.", "Between 0.5 and 5 eV, a small sphere of it in water absorbs with its most prominent peak at 3.25 eV, where its cross-section for each volume is 31 μm² per μm³ and ε is −0.11 + 10i. The sphere's plasmon needs ε₁ near −3.5 and a small ε₂.", "The remaining notes are on the crystal's structure and ground state.", "The ground state's bands, in r²SCAN, touch or overlap only slightly, and that functional can close a real gap."]}, "run_times": {"this_property": ["r²SCAN single point with independent-particle optics (4 atoms, 9×9×9 k-mesh, 64 bands, k·p interpolation between the k-points): 28 s on 4 vCPUs (Intel Xeon)."]}}